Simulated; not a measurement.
{"formula": "Y12Ni5Zn", "space_group": "Immm", "property": "relaxed structure and formation energy", "method": {"name": "r²SCAN", "program": "dft", "known_error": "On alloys and other crystals with few anions or none in our tests, it missed measured formation enthalpies by 0.05 eV per atom and volumes by 1.5% on average. Its competing phases and elements may have used any of our builds. Put on one zero, their energies agreed within 0.13 meV per atom in nine of ten, but about one magnetic run in fifty ended in another state."}, "notes": ["A learned potential took the relaxation's first steps, and DFT finished it. No distortion of lower symmetry was looked for, except any that an order of spins or orbitals brings, so the crystal may be unstable against one.", "The hull is built from a list of measured and predicted phases of these elements, in the same method. Most of those were relaxed by a learned potential and then loosely by DFT, which in a few left the potential's cell as it was.", "In our tests the cohesive energies of 22 transition metals missed by 0.4 eV per atom on average, and a compound carries its elements' errors in proportion.", "The states at the Fermi level are averaged over about 0.1 eV.", "A label such as Y1 counts that element's sites, in the structure's order.", "The formation energy is relative to hcp Y (ferromagnetic in r²SCAN, unlike the real metal; the moments lower that metal by about 40 meV per Y atom), ferromagnetic fcc Ni and hcp Zn.", "Our list of phases has no other structure of this formula, so none was compared."], "structure": {"cell": {"a": 9.372, "b": 9.574, "c": 9.772}, "sites": [["Y", "8l", 0, 0.1883, 0.2211], ["Y", "8m", 0.3052, 0, 0.3264], ["Y", "8n", 0.2879, 0.1802, 0], ["Ni", "2a", 0, 0, 0], ["Ni", "4g", 0, 0.3579, 0], ["Ni", "4j", 0.5, 0, 0.12], ["Zn", "2c", 0.5, 0.5, 0]], "relaxed_in": "r²SCAN", "before_relaxation": {"source": "a calculated one from the Alexandria database", "space_group": "Immm", "cell": {"a": 9.385, "b": 9.554, "c": 9.842}, "sites": [["Y", "8l", 0, 0.188, 0.2249], ["Y", "8m", 0.3048, 0, 0.3254], ["Y", "8n", 0.2853, 0.1799, 0], ["Ni", "2a", 0, 0, 0], ["Ni", "4g", 0, 0.3563, 0], ["Ni", "4j", 0.5, 0, 0.121], ["Zn", "2c", 0.5, 0.5, 0]]}}, "values": {"formation_energy_eV_per_atom": -0.25, "energy_above_hull_meV_per_atom": 14, "cohesive_energy_eV_per_atom": 4.37, "band_gap_eV": 0.0, "states_at_fermi_level_per_eV_per_atom": 0.95, "unenhanced_sommerfeld_coefficient_mJ_per_K2_per_mol_of_atoms": 2.25, "density_g_per_cm3": 5.4, "volume_Å3_per_atom": 24.36, "magnetic_order": "none", "dimensions_of_bonding": 3, "is_polar": false, "nearest_neighbours_Å": {"Ni–Ni": 2.35, "Y–Ni": 2.7, "Y–Zn": 3.27}, "neighbours": {"Y1": "3 Ni (1 at 2.70, 1 at 2.81 and 1 at 3.36 Å, the nearest two 77° apart), 1 Zn at 3.27 Å and 9 Y at 3.46 to 3.61 Å", "Y2": "3 Ni (1 at 2.72 and 2 at 2.84 Å), 1 Zn at 3.33 Å and 10 Y at 3.39 to 3.65 Å", "Y3": "4 Ni (2 at 2.88, 1 at 3.19 and 1 at 3.20 Å), 9 Y at 3.45 to 3.63 Å and 1 Zn at 3.65 Å", "Ni1": "8 Y (4 at 2.81 and 4 at 3.20 Å)", "Ni2": "8 Y (2 at 2.70, 4 at 2.84 and 2 at 3.19 Å) and 1 Ni at 2.72 Å", "Ni3": "1 Ni at 2.35 Å and 8 Y (2 at 2.72, 4 at 2.88 and 2 at 3.36 Å)", "Zn": "12 Y (4 at 3.27, 4 at 3.33 and 4 at 3.65 Å) [icosahedron]"}, "lowest_mixture_of_other_formulas": [{"formula": "Y3Ni", "space_group": "Pnma", "share_of_atoms": 0.556, "formation_energy_eV_per_atom": -0.206, "structure_is_from": "the Materials Project"}, {"formula": "YNi", "space_group": "Pnma", "share_of_atoms": 0.278, "formation_energy_eV_per_atom": -0.374, "structure_is_from": "the Materials Project"}, {"formula": "Y2Zn", "space_group": "Pnma", "share_of_atoms": 0.167, "formation_energy_eV_per_atom": -0.273, "structure_is_from": "OQMD"}], "energy_above_that_mixture_meV_per_atom": 14}, "notes_on_the_results": {"notes": ["The relaxed crystal is itself among the listed phases, one from Alexandria.", "No lower state came from starting with parallel or opposed spins."]}, "run_times": {"relaxation_and_ground_state": ["The learned potential PET-OMat, first guess at the structure, which DFT may not use (18 atoms): 9 s on 4 vCPUs (Intel Xeon).", "r²SCAN single point, 2 runs (18 atoms): 28 s (96 k-points, light settings) and 50 s (3×3×3 k-mesh, spin-polarised) on 4 vCPUs (Intel Xeon).", "r²SCAN single point, 12 runs (18 atoms): from 12 s to 2.9 min (both of those: 96 k-points, spin-polarised, light settings) on 16 vCPUs, summing to 8.9 min.", "r²SCAN relaxation (18 atoms, 96 k-points, 6 steps): 29 s on 16 vCPUs (Intel Xeon).", "r²SCAN single point with band energies (18 atoms, 96 k-points, bands at 107 k-points): 35 s on 16 vCPUs (Intel Xeon).", "Together these used 2.7 vCPU-hours."]}}